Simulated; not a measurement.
{"formula": "Mg3Pd3Ga8", "space_group": "Immm", "property": "Bader charges", "method": {"name": "r²SCAN, with Bader's analysis of the density", "program": "our DFT code", "known_error": "In our tests on over 100 crystals, our DFT code's and VASP's mean charges of an element differed by 0.01 e in the median, and by about 0.3 e at most, in perchlorates, where our DFT code's match a calculation with all the electrons."}, "notes": ["Sites are numbered by element in the order of the structure's list, and are given only where an element's atoms differ by 0.05 e or more.", "A Bader charge is not an oxidation state: in a salt it's usually smaller, and in an alloy it also counts how the atoms share the space.", "Our own script averages the atoms' charges, and gives any maximum of the density on a bond between two like atoms of a non-metal or metalloid to those atoms.", "Electrons between the atoms, as in an electride, count as an atom's unless the density has a maximum there."], "structure": {"cell": {"a": 4.116, "b": 9.439, "c": 12.616}, "sites": [["Mg", "2a", 0, 0, 0], ["Mg", "4i", 0, 0, 0.354], ["Pd", "2d", 0.5, 0, 0.5], ["Pd", "4h", 0, 0.2523, 0.5], ["Ga", "8l", 0, 0.2817, 0.1206], ["Ga", "8l", 0, 0.368, 0.3151]], "relaxed_in": "r²SCAN", "starting_structure": "a calculated one from the Alexandria database"}, "values": {"mean_charges_e": {"Mg": 1.6, "Pd": -1.09, "Ga": -0.19}, "charges_of_unlike_sites_e": {"Pd1": -1.2, "Pd2": -1.04}, "mean_basin_volumes_Å3": {"Mg": 7.1, "Pd": 22.5, "Ga": 19.6}}, "ground_state": {"method": "r²SCAN", "program": "our DFT code", "energy_above_hull_meV_per_atom": 60, "magnetic_order": "none"}, "run_times": {"this_property": ["Our DFT code, r²SCAN single point with Bader charges (14 atoms, 400 k-points): 11 s on 16 vCPUs (AMD EPYC)."]}}